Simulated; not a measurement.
{"formula": "RbCaMnCl5", "space_group": "C2/c", "property": "relaxed structure and formation energy", "method": {"name": "r²SCAN+U+rVV10 (U = 1.7 eV on Mn)", "program": "dft", "known_error": "On oxides and halides with a U in our tests, it missed measured formation enthalpies by 0.03 eV per atom and volumes by 2% on average. Its competing phases and elements may have used any of our builds. Put on one zero, their energies agreed within 0.13 meV per atom in nine of ten, but about one magnetic run in fifty ended in another state."}, "notes": ["A learned potential took the relaxation's first steps, and DFT finished it. No distortion of lower symmetry was looked for, except any that an order of spins or orbitals brings, so the crystal may be unstable against one.", "The hull is built from a list of measured and predicted phases of these elements, in the same method. Most of those were relaxed by a learned potential and then loosely by DFT, which in a few left the potential's cell as it was.", "The energies of the metals with a U, and of O₂, F₂ and Cl₂, each have a shift that is fitted to measured formation enthalpies.", "A label such as Cl1 counts that element's sites, in the structure's order.", "The formation energy is relative to bcc Rb, fcc Ca, Mn's fitted energy and Cl₂'s fitted energy.", "Our list of phases has no other structure of this formula, so none was compared.", "In our tests on five chlorides and bromides, the gap in r²SCAN with a U was up to 1.5 eV too narrow.", "r²SCAN+U+rVV10 can choose the wrong magnetic order, or give one to a crystal that really has none."], "caution": "Some of these results are doubtful; see the notes after them.", "structure": {"cell": {"a": 8.853, "b": 12.116, "c": 9.656, "beta": 111.88}, "sites": [["Rb", "4e", 0, 0.3462, 0.25], ["Ca", "4a", 0, 0, 0], ["Mn", "4e", 0, 0.684, 0.25], ["Cl", "4e", 0, 0.0844, 0.25], ["Cl", "8f", 0.116, 0.2062, 0.6126], ["Cl", "8f", 0.1817, 0.4305, 0.9409]], "relaxed_in": "r²SCAN+U+rVV10 (U = 1.7 eV on Mn)", "before_relaxation": {"source": "a calculated one from the Alexandria database", "space_group": "C2/c", "cell": {"a": 9.13, "b": 12.309, "c": 9.971, "beta": 113.02}, "sites": [["Rb", "4e", 0, 0.3391, 0.25], ["Ca", "4a", 0, 0, 0], ["Mn", "4e", 0, 0.6842, 0.25], ["Cl", "4e", 0, 0.0769, 0.25], ["Cl", "8f", 0.1064, 0.2072, 0.6136], ["Cl", "8f", 0.182, 0.4331, 0.9253]]}}, "values": {"formation_energy_eV_per_atom": -2.178, "energy_above_hull_meV_per_atom": 55, "band_gap_eV": 4.84, "gap_is_direct": true, "least_direct_gap_eV": 4.84, "density_g_per_cm3": 2.47, "volume_Å3_per_atom": 30.04, "magnetic_order": "ferromagnetic", "kind_of_order_is_decided_in_this_method": false, "net_moment_μB_per_formula_unit": 5.0, "dimensions_of_bonding": 3, "is_polar": false, "nearest_neighbours_Å": {"Mn–Cl": 2.37, "Ca–Cl": 2.62, "Rb–Cl": 3.17}, "neighbours": {"Rb": "9 Cl at 3.17 to 4.01 Å", "Ca": "6 Cl (2 at 2.62, 2 at 2.76 and 2 at 2.79 Å) [CaCl₆ octahedron, angles 83 to 97°]", "Mn": "4 Cl (2 at 2.37 and 2 at 2.39 Å) [MnCl₄ tetrahedron, angles 102 to 117°]", "Cl1": "2 Ca at 2.62 Å (134° apart) and 1 Rb at 3.17 Å", "Cl2": "1 Mn at 2.37 Å, 1 Ca at 2.76 Å and 2 Rb at 3.22 and 3.68 Å", "Cl3": "1 Mn at 2.39 Å, 1 Ca at 2.79 Å and 2 Rb at 3.33 and 4.01 Å"}, "lowest_mixture_of_other_formulas": [{"formula": "RbMnCl3", "space_group": "P6_3/mmc", "share_of_atoms": 0.625, "formation_energy_eV_per_atom": -1.933, "structure_is_from": "the Materials Project"}, {"formula": "CaCl2", "space_group": "Pbca", "share_of_atoms": 0.375, "formation_energy_eV_per_atom": -2.734, "structure_is_by_analogy": true}], "energy_above_that_mixture_meV_per_atom": 55}, "notes_on_the_results": {"notes": ["The lowest orders that were compared lie within 1 meV per magnetic atom of each other, so in this method the crystal would order only below about 10 K, if at all, unless other pairs of spins couple more strongly.", "Through its 6 Cl, Ca shares corners with 2 Ca (Ca–Cl–Ca 134°) and 4 Mn. Through its 4 Cl, Mn shares corners with 4 Ca. That count leaves out Rb.", "The CaCl₂ in the mixture lies 10 meV per atom below a measured form, which is in space group Pnnm (COD 1011280).", "The magnetic order is undecided, since the lowest states are too close to rank with confidence.", "The gap depends on the order: in r²SCAN+U+rVV10 and on the same k-points, another state, with opposed spins and no net moment, has a gap that is 0.25 eV wider.", "Occupations of the d shells' natural orbitals, out of 1 for each spin, with U = 1.7 eV on Mn: Mn, majority 1.00 × 3, 0.99 × 2 and minority 0.08, 0.07, 0.06, 0.04, 0.03.", "The band gap is direct, at Γ. Both edges of the gap belong to the majority spin."]}, "run_times": {"relaxation_and_ground_state": ["The learned potential PET-OMat, first guess at the structure, which DFT may not use (16 atoms): 13 s on 4 vCPUs (Intel Xeon).", "r²SCAN+U+rVV10 single point, 10 runs (spin-polarised): from 12 s (16 atoms, 3×3×3 k-mesh) to 35 s (16 atoms, 96 k-points) on 16 vCPUs (Intel Xeon), summing to 2.9 min.", "r²SCAN+U+rVV10 single point, 5 runs (16 atoms, spin-polarised, light settings): from 17 s (16 k-points) to 23 s (18 k-points) on 4 vCPUs (Intel Xeon), summing to 98 s.", "r²SCAN+U+rVV10 relaxation (16 atoms, 3×3×3 k-mesh, spin-polarised, 6 steps): 37 s on 16 vCPUs (Intel Xeon).", "r²SCAN+U+rVV10 single point with band energies, 2 runs (16 atoms, 96 k-points, spin-polarised): 28 s (bands at 5 k-points) and 63 s (bands at 56 k-points) on 16 vCPUs (Intel Xeon).", "Together these used 87 vCPU-minutes."]}}